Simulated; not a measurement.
{"formula": "SrV3O8", "space_group": "C2/m", "property": "effective masses", "method": {"name": "r²SCAN+U without spin–orbit coupling or phonons, as the bare bands' conductivity masses, averaged over each edge's carriers at 300 K", "program": "The DFT code and BoltzTraP2 26.3.1"}, "notes": ["A carrier's mass is the harmonic mean over directions.", "The distance to the next band is the least at one k-point, among the states within 0.1 eV of the edge.", "A density-of-states mass is that of one band with both spins which would hold as many carriers.", "The moments are held in their order, which a real crystal may have lost at 300 K. Another order, even of nearly the same energy, can halve or double a heavy mass.", "These masses can depend strongly on the U, and with the same U two codes differed by a quarter in one of our tests. Real carriers in such a crystal may hop as small polarons, which are left out.", "Coordinates of k are in the reciprocal axes of the conventional cell.", "The remaining notes are on the crystal's structure and ground state.", "r²SCAN+U can choose the wrong magnetic order, or give one to a crystal that really has none.", "A U can give moments to a compound with one d electron that really has none, as it does the metal SrVO₃, and VO₂, whose ions really pair."], "caution": "Some of these results are doubtful; see the notes after them.", "structure": {"cell": {"a": 8.429, "b": 5.587, "c": 7.197, "beta": 93.03}, "sites": [["Sr", "2a", 0, 0, 0], ["V", "2c", 0, 0, 0.5], ["V", "4i", 0.3689, 0, 0.7169], ["O", "4i", 0.2158, 0, 0.5473], ["O", "4i", 0.3, 0, 0.927], ["O", "8j", -0.0198, 0.2412, 0.697]], "relaxed_in": "r²SCAN+U (U = 1 eV on V)", "starting_structure": "a calculated one from the Open Quantum Materials Database"}, "values": {"electron_mass_mₑ": 1.9, "electron_masses_by_direction_mₑ": {"along b": 1.1, "along a": 1.6, "normal to the ab plane": 21}, "electron_density_of_states_mass_mₑ": 1.6, "effective_density_of_conduction_states_at_300_K_per_cm3": 5e+19, "conduction_bottom_at": "Γ", "distance_to_the_next_conduction_band_of_its_spin_eV": 0.2, "distance_to_the_conduction_bottom_of_the_other_spin_eV": 0.51, "hole_mass_mₑ": 9.6, "hole_masses_by_direction_mₑ": {"at 8° from c": 4.2, "along b": 20, "at 8° from the normal to the bc plane": 41}, "hole_density_of_states_mass_mₑ": 8.1, "effective_density_of_valence_states_at_300_K_per_cm3": 5.8e+20, "valence_top_at": "near k = (1, 0.27, −0.5)", "distance_to_the_next_valence_band_of_its_spin_eV": 1.02, "distance_to_the_valence_top_of_the_other_spin_eV": 1.09}, "ground_state": {"method": "r²SCAN+U", "program": "dft", "energy_above_hull_meV_per_atom": 10, "magnetic_order": "ferromagnetic", "kind_of_order_is_decided_in_this_method": false}, "notes_on_the_results": {"notes": ["HSE06 puts the valence top at zone-boundary point k = (0.5, 0.5, −0.5), so the holes' masses may differ from these.", "The gap of these bands, 0.95 eV, is well under HSE06's, 2.40, but HSE06 can overstate the gaps of such compounds, so either may be the nearer.", "The remaining notes are on the crystal's structure and ground state.", "The magnetic order is undecided, since the lowest states are too close to rank with confidence.", "The gap depends on the order: in r²SCAN+U and on the same k-points, another state, with opposed spins and no net moment, has a gap that is 0.17 eV wider."], "on_the_method": {"known_error": "We have no test on magnets or on bands as narrow as its holes', whose masses depend strongly on the functional and the U, and whose real carriers often hop as small polarons."}}, "run_times": {"this_property": ["r²SCAN+U single point with band energies, 5 runs (12 atoms, 240 k-points, spin-polarised): from 15 s (bands at 93 k-points) to 27 s (bands at 320 k-points) on 16 vCPUs (AMD EPYC), summing to 1.9 min.", "BoltzTraP2, band interpolation and Boltzmann transport (12 atoms, 3 bands, 492 irreducible k-points): 8 s on 4 vCPUs (AMD EPYC).", "Together these used 30 vCPU-minutes."]}}